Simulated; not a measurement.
{"formula": "Ba2Ag8S7", "space_group": "Pmn2_1", "property": "Bader charges", "method": {"name": "r²SCAN, with Bader's analysis of the density", "program": "our DFT code", "known_error": "In our tests on over 100 crystals, our DFT code's and VASP's mean charges of an element differed by 0.01 e in the median, and by about 0.3 e at most, in perchlorates, where our DFT code's match a calculation with all the electrons."}, "notes": ["Sites are numbered by element in the order of the structure's list, and are given only where an element's atoms differ by 0.05 e or more.", "A Bader charge is not an oxidation state: in a salt it's usually smaller, and in an alloy it also counts how the atoms share the space.", "Our own script averages the atoms' charges, and gives any maximum of the density on a bond between two like atoms of a non-metal or metalloid to those atoms.", "The remaining notes are on the crystal's structure and ground state.", "r²SCAN puts Cu's and Ag's filled d levels too high, so such a compound's gap is typically 0.6 to 1.1 eV too narrow, and can close."], "structure": {"cell": {"a": 15.864, "b": 10.864, "c": 4.422}, "sites": [["Ag", "2a", 0, 0.08, 0], ["Ag", "2a", 0, 0.7053, 0.0966], ["Ag", "4b", 0.1065, 0.9837, 0.4936], ["Ag", "4b", 0.1454, 0.7017, 0.4845], ["Ag", "4b", 0.212, 0.8708, 0.9923], ["Ba", "4b", 0.1363, 0.3807, 0.9887], ["S", "2a", 0, 0.2996, 0.4828], ["S", "2a", 0, 0.4973, 0.4909], ["S", "2a", 0, 0.8066, 0.6046], ["S", "4b", 0.1539, 0.0814, 0.0031], ["S", "4b", 0.2209, 0.6464, 0.9913]], "relaxed_in": "r²SCAN", "starting_structure": "a calculated one from the Materials Project"}, "values": {"mean_charges_e": {"Ag": 0.35, "Ba": 1.49, "S": -0.83}, "charges_of_unlike_sites_e": {"Ag1": 0.32, "Ag2": 0.37, "Ag3": 0.35, "Ag4": 0.34, "Ag5": 0.37, "S1": -0.74, "S2": -0.7, "S3": -0.72, "S4": -0.8, "S5": -1.02}, "mean_basin_volumes_Å3": {"Ag": 19.6, "Ba": 25.9, "S": 24.6}}, "ground_state": {"method": "r²SCAN", "program": "our DFT code", "energy_above_hull_meV_per_atom": 0, "magnetic_order": "none"}, "run_times": {"this_property": ["Our DFT code, r²SCAN single point with Bader charges (34 atoms, 60 k-points): 76 s on 16 vCPUs (Intel Xeon)."]}}